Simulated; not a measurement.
{"formula": "Nb2RuIr5", "space_group": "Pbam", "property": "orbital make-up of the electronic states", "method": {"name": "r²SCAN, with Löwdin's projections of the states", "program": "our DFT code", "known_error": "In our tests on 61 crystals, our DFT code and VASP agreed within 0.05 eV on a centre and 1 point on a share nine times in ten, but another choice of orbitals often changes a share by 10 to 60% of itself, and typically moves a centre by 0.1 eV, or by 0.3 for an early metal's d and 0.7 for a metal's p."}, "notes": ["Our DFT code projects the states on free atoms' orbitals, made orthogonal by Löwdin's method, and our own script averages over energy, so counts and shares are approximate.", "A shell's centre is the mean energy of the middle 80% of its filled states, over all its element's atoms, and its marks are the means around their 10% and 90% points. Its count includes its share of the bonds, so a formally empty shell has one too.", "Energies are from the Fermi level, and states are counted down to −12 eV, or −17 for Nb 4d. A shell may have gaps between its marks, so its centre is a mean and needn't be a level. Weight in a distant band can pull a mark far out, and the centre too.", "Densities of states are of both spins, and are converged to about 5%, except beside narrow peaks and in dips. Those at the Fermi level are averaged over about 0.1 eV, so beside a steep edge they take in its tail.", "The rest of the states lies in shells that aren't named, such as most elements' outer s, or in no orbital, as between the atoms. Most metals' empty p shells aren't projected on, so their neighbours' counts and shares take in part of that weight.", "These states are calculated without spin–orbit coupling, which would split Ir 5d."], "values": {"filled_shells": {"Nb 4d": {"electrons_per_atom": 4.1, "centre_eV": -3.51, "lower_mark_eV": -6.3, "upper_mark_eV": -1.0}, "Ru 4d": {"electrons_per_atom": 7.2, "centre_eV": -2.73, "lower_mark_eV": -5.6, "upper_mark_eV": -0.7}, "Ir 5d": {"electrons_per_atom": 7.8, "centre_eV": -3.47, "lower_mark_eV": -5.9, "upper_mark_eV": -1.0}}, "states_at_the_fermi_level_per_eV_per_atom": 0.48, "mean_states_per_eV_per_atom_in_ranges_from_the_fermi_level": {"−1.5 to 0 eV": 0.94, "−0.3 to 0 eV": 0.6, "0 to 0.3 eV": 0.4, "0 to 1.5 eV": 0.52}, "shares_at_the_fermi_level_percent": {"Ir 5d": 59, "Ru 4d": 18, "Nb 4d": 11, "the rest": 12}, "states_at_the_fermi_level_per_eV_per_atom_of_its_element": {"Nb 4d": 0.21, "Ru 4d": 0.7, "Ir 5d": 0.45}}, "structure": {"cell": {"a": 5.511, "b": 11.025, "c": 3.886}, "sites": [["Nb", "4g", 0.2448, 0.123, 0], ["Ru", "2b", 0, 0, 0.5], ["Ir", "2d", 0, 0.5, 0.5], ["Ir", "4g", 0.2489, 0.3753, 0], ["Ir", "4h", 0.0028, 0.7501, 0.5]], "relaxed_in": "r²SCAN", "starting_structure": "a calculated one from the Alexandria database"}, "ground_state": {"method": "r²SCAN", "program": "our DFT code", "energy_above_hull_meV_per_atom": 0, "magnetic_order": "none"}, "notes_on_the_results": {"notes": ["Within 1.5 eV of the Fermi level the density of states, per eV and atom and averaged over about 0.1 eV, is highest (1.28) at the upper end of that range. Within 1.5 eV of the Fermi level it is lowest (0.29) at +0.40 eV."]}, "run_times": {"this_property": ["Our DFT code, r²SCAN single point with density of states (16 atoms, 252 k-points, 1,224-point k-mesh for the density of states): 57 s on 16 vCPUs (AMD EPYC)."]}}